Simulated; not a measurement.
{"material": "amorphous Si₅₂Li₃₅Al₁₃ oxide", "family": "silicate glasses and oxynitrides", "design": {"base": "Si", "second": "Al", "second_percent": 13, "third": "Li", "third_percent": 35, "fourth": null, "fourth_percent": 0, "nitrogen": 0}, "nominal_atomic_percent": {"Al": 5.39, "Li": 14.52, "O": 58.51, "Si": 21.58}, "method": "The learned potential PET-MAD-S 1.6 cooled 6 melts of about 100 atoms (starting temperature 3800 to 4500 K) at 100 to 120 K/ps, with its pressure corrected to DFT's, to 45% of their starting temperature, and then to 300 K in a few ps. r²SCAN+rVV10 then relaxed each glass's atoms and volume at 0 K. Springs kept the hot anions from pairing. So fast a quench leaves more disorder than a real glass has, and the composition may really crystallise or unmix. VASP then calculated the cells in r²SCAN+rVV10 at one k-point, without spin. A cell counts as relaxed if no force is over 0.15 eV/Å. A learned potential proposes how the ions follow a strain or a field, and directions in which it slides are pinned. That can leave one cell's modulus a fifth too high. The moduli are Voigt's averages, an upper bound. Neighbours are counted within 1.32 times the cation's usual distance to its three nearest anions, and their means are over the cations. The mean bond length averages each kind of bond's median. The formation energy is from the elements' crystals and molecules, whose runs had their own cutoff and k-meshes, with no correction. The electrons' responses are plain r²SCAN's. The spectrum is of independent electrons on a finer mesh, with the empty bands raised by HSE06's shift. Tauc's line is fitted where α is 30,000 to 200,000 per cm, and no gap is given where it ends well below the cells' lowest transitions. The index is at 633 nm, from ε∞ in a finite field, with that spectrum's dispersion.", "check_against_measurements": {"summary": "Against measurements on dense films and bulk glasses of oxides and oxynitrides, this method's mean error, and its root-mean-square error in a change, were: density 1% low and 5% (45 cases); Young's modulus 18% low and 21% (29 cases); index 1% high and 3% (34 cases); dielectric constant κ 3% low and 37% (76 cases); Tauc gap 13% low and 23% (31 cases, and 1 with no value). Over amorphous materials of all sorts, they were 1% high and 2% for 50 bond lengths, and 1% high and 13% for 53 coordination numbers. No formation energy or thermal conductivity was compared.", "properties": {"density": {"bar": "met", "least_change_taken_as_resolved": "12%"}, "Young's modulus": {"bar": "missed, with an error in a change of 21% (23% among films), against a bar of 11% and 64% for predicting no change", "least_change_taken_as_resolved": "26%"}, "refractive index": {"bar": "missed, with an error in a change of 4.1% among films, against a bar of 3.5% and 19% for predicting no change", "least_change_taken_as_resolved": "7%"}, "dielectric constant κ": {"bar": "missed, with an error in a change of 37% (45% among films), against a bar of 15% and 90% for predicting no change", "least_change_taken_as_resolved": "45%"}, "Tauc gap": {"bar": "missed, with an error in a change of 23%, against a bar of 9% and 39% for predicting no change", "least_change_taken_as_resolved": "26%"}, "mean bond length": {"bar": "missed, with an error in a change of 2.7% among films, against a bar of 2% and 22% for predicting no change", "least_change_taken_as_resolved": "4%"}, "mean coordination number": {"bar": "missed, with an error in a change of 13% (15% among films), against a bar of 10% and 69% for predicting no change", "least_change_taken_as_resolved": "17%"}}}, "density_g_per_cm3": {"mean": 2.364, "standard_error": 0.02, "cells": 6}, "youngs_modulus_gpa": {"mean": 69.58, "standard_error": 2.026, "cells": 6}, "refractive_index": {"mean": 1.523, "standard_error": 0.004, "cells": 4}, "static_dielectric_constant": {"mean": 5.833, "standard_error": 0.193, "cells": 4}, "tauc_gap_ev": {"mean": 6.546, "standard_error": 0.058, "cells": 4}, "mean_coordination": {"mean": 3.964, "standard_error": 0.032, "cells": 6}, "mean_bond_length_angstrom": {"mean": 1.782, "standard_error": 0.005, "cells": 6}, "formation_energy_ev_per_atom": {"mean": -2.879, "standard_error": 0.008, "cells": 6}, "reuss_lower_bound_on_youngs_modulus_gpa": 59.776, "neighbours": {"Al": {"O": {"number": 4.062, "median_distance_angstrom": 1.757}}, "Li": {"O": {"number": 3.852, "median_distance_angstrom": 2.031}}, "O": {"Al": {"number": 0.369, "median_distance_angstrom": 1.757}, "Li": {"number": 0.963, "median_distance_angstrom": 2.031}, "Si": {"number": 1.483, "median_distance_angstrom": 1.626}}, "Si": {"O": {"number": 4.015, "median_distance_angstrom": 1.626}}}, "spectrum": {"note": "Near and below the gap it includes the defect states that so fast a quench leaves.", "photon_energy_ev": [5.5, 6.0, 6.5, 7.0, 7.5, 8.0, 8.5, 9.0, 9.5], "epsilon_2": [0.0, 0.005, 0.024, 0.084, 0.161, 0.298, 0.508, 0.728, 0.944]}, "notes_on_the_results": {"remarks": ["HSE06's highest filled and lowest empty levels at Γ, which may be a defect's, lie 5.67, 5.97, 6.05, 5.81 eV apart in the cells. It puts the six levels on each side of the gap 1.13 eV further apart, on average, than r²SCAN does.", "Tauc's line is fitted to the cells' mean r²SCAN spectrum of independent electrons, raised by that much, where α is 30,000 to 200,000 cm⁻¹. α first reaches 10,000 cm⁻¹ at 6.85 eV and 100,000 cm⁻¹ at 8.35 eV.", "The cells' own indices are 1.525, 1.524, 1.513, 1.529, and those cells' mean density is 2.343 g/cm³."]}, "run_times": ["melt and quench on the learned potential PET-MAD-S 1.6 (with VASP's single points, to correct its pressure), 6 runs (99 to 101 atoms): 3,367 to 5,909 s each on 4 vCPUs (AMD EPYC, Intel Xeon).", "r²SCAN+rVV10 relaxation in VASP, 6 runs (99 to 101 atoms): 279 to 900 s each on 16 vCPUs (AMD EPYC).", "r²SCAN response to a field in VASP, 4 runs (99 to 101 atoms): 747 to 1,358 s each on 16 vCPUs (AMD EPYC).", "r²SCAN+rVV10 force constants in VASP, 4 runs (99 to 101 atoms): 443 to 1,631 s each on 16 vCPUs (AMD EPYC, Intel Xeon).", "r²SCAN+rVV10 elastic constants in VASP, 6 runs (99 to 101 atoms): 659 to 884 s each on 16 vCPUs (AMD EPYC, Intel Xeon).", "HSE06 levels in VASP, 4 runs (99 to 101 atoms): 108 to 124 s each on 16 vCPUs (AMD EPYC).", "r²SCAN optical spectrum in VASP, 4 runs (99 to 101 atoms): 397 to 581 s each on 16 vCPUs (AMD EPYC, Intel Xeon)."]}